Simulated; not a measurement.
{"formula": "CaZn2Ge2", "space_group": "P4/nmm", "property": "optical response and colour of a metal", "method": {"name": "r²SCAN", "program": "dft", "known_error": "In our tests on 21 metals, its reflectance near 633 nm missed the measured one by 4 percentage points in the median, but by 19 to 28 in copper, TiN and AuAl₂, and in an earlier test by 38 in VN."}, "notes": ["The spectrum is that of independent particles, without local fields or spin–orbit coupling. The free electrons' damping isn't calculated, but taken as 0.1 eV. The transitions between bands are smeared by 0.1 eV, and their lifetimes, which would smooth peaks and dips, are left out.", "A reflectance is a flat surface's at normal incidence, and the colour is that of its mirror reflection in daylight. They and ε are means over polarisations. The film is free-standing and has that mean ε, and the sunlight is AM1.5G. The sphere is far smaller than the wavelength, and a value for a range is a mean over photon energy.", "The lowest plasmon is taken as the first energy at which ε₁ rises through zero with an ε₂ under 2, or under 5 if that zero is sharp. The strongest peak of energy loss can lie far higher. Over 8 eV ε₁ often grazes zero, so the plasmon can be many eV wide, and another zero could have counted. Its energy hasn't been tested against measurement."], "values": {"unscreened_plasma_energy_of_free_electrons_eV": 5.21, "least_unscreened_plasma_energy_over_polarisations_eV": 1.57, "polarisation_of_plasmon_and_onset": "across c", "lowest_plasmon_eV": 14.02, "interband_onset_eV": null, "reflectance_percent": {"450 nm": 57, "550 nm": 49, "633 nm": 47, "650 nm": 47}, "permittivity_at_633_nm": {"ε1": 13, "ε2": 20}, "interband_ε2": {"0.5 eV": 23, "0.75 eV": 18, "1 eV": 12, "1.25 eV": 7.6, "1.5 eV": 7.0, "2 eV": 20, "3 eV": 22, "5 eV": 6.7}, "colour_CIELAB": {"L*": 76, "a*": 0, "b*": -7, "C*": 7}, "sunlight_absorbed_by_an_opaque_piece_percent": 44, "daylight_through_a_10_nm_film_percent": 19, "width_of_hyperbolic_range_eV": 0.56, "absorption_of_a_small_sphere_in_water_um2_per_um3": {"400 to 700 nm": 10, "700 to 1350 nm": 6.7}, "mean_interband_ε2_from_800_to_2500_nm": 13}, "structure": {"origin_choice": 2, "cell": {"a": 4.244, "c": 10.61}, "sites": [["Ca", "2c", 0.25, 0.25, 0.2487], ["Zn", "2a", 0.75, 0.25, 0], ["Zn", "2c", 0.25, 0.25, 0.6357], ["Ge", "2b", 0.75, 0.25, 0.5], ["Ge", "2c", 0.25, 0.25, 0.8631]], "relaxed_in": "r²SCAN", "starting_structure": "a calculated one from the Alexandria database"}, "ground_state": {"method": "r²SCAN", "program": "dft", "energy_above_hull_meV_per_atom": 17, "magnetic_order": "none"}, "notes_on_the_results": {"notes": ["The free electrons' plasma energy is 5.21 eV (6.3 across c and 1.6 along c). The plasmon is given for light polarised across c, where the crystal conducts best. That polarisation's ε₁ first rises through zero at 1.59 eV, but with an ε₂ of 9.7 that is too damped to count as a plasmon. The lowest zero that is sharp, or has little loss, is the plasmon at 14.02 eV.", "Up to 8 eV, the mean ε₂ of the transitions between bands has a local peak of 27 at 2.7 eV. For light polarised across c, the ε₂ of the transitions between bands is already over 1 at 0.3 eV, the lowest energy that is looked at, so no onset is given. A clear window, in which it stays under 1 just above the plasmon, is looked for only where the plasmon lies under 5 eV.", "At 633 nm, by axis, ε is 5.1 + 13i across c and 29 + 34i along c. Depending on the polarisation, it reflects 41% across c and 58% along c, a contrast of 17 points.", "Between 0.5 and 5 eV, a small sphere of it in water absorbs with its most prominent peak at 1.51 eV, where its cross-section for each volume is 12 μm² per μm³ and ε is −3.0 + 9.1i for the polarisation that absorbs most. By 5 eV that cross-section has risen further, to 68. The sphere's plasmon needs ε₁ near −3.5 and a small ε₂.", "From 0.80 eV to 1.36 eV the crystal is hyperbolic: ε₁ is negative for one polarisation and positive for another, and in both larger in size than ε₂. The loss matters least at 1.03 eV, where ε is −28 + 17i across c and 16 + 9.3i along c. Its lower end is set by the positive ε₁, and just beyond it ε is 15 + 15i along c. Its upper end is set by the negative ε₁, and just beyond it ε is −8.8 + 9.2i across c. The next widest such range is from 0.45 to 0.70 eV."]}, "run_times": {"this_property": ["r²SCAN single point with independent-particle optics (10 atoms, 294 k-points, 147-point k-mesh for the optics, 129 bands, k·p interpolation between the k-points): 57 s on 4 vCPUs (AMD EPYC)."]}}